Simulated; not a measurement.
{"formula": "Au3Sn4As", "space_group": "Cmmm", "property": "relaxed structure and formation energy", "method": {"name": "r²SCAN", "program": "dft", "known_error": "On alloys and other crystals with few anions or none in our tests, it missed measured formation enthalpies by 0.05 eV per atom and volumes by 1.5% on average. Its competing phases and elements may have used any of our builds. Put on one zero, their energies agreed within 0.13 meV per atom in nine of ten, but about one magnetic run in fifty ended in another state."}, "notes": ["A learned potential took the relaxation's first steps, and DFT finished it. No distortion of lower symmetry was looked for, except any that an order of spins or orbitals brings, so the crystal may be unstable against one.", "The values with spin–orbit coupling rest on a further run, with no atom moved. All the others leave it out.", "The hull is built from a list of measured and predicted phases of these elements, in the same method. Most of those were relaxed by a learned potential and then loosely by DFT, which in a few left the potential's cell as it was.", "In our tests the cohesive energies of 22 transition metals missed by 0.4 eV per atom on average, and a compound carries its elements' errors in proportion.", "The states at the Fermi level are averaged over about 0.1 eV.", "A label such as Au1 counts that element's sites, in the structure's order.", "The formation energy is relative to fcc Au, grey Sn and black As (not its usual form).", "Our list of phases has no other structure of this formula, so none was compared.", "r²SCAN puts grey tin, the reference for Sn, about 0.1 eV per atom too far below white tin, the metal (against the real difference in Mehl et al., arXiv:2010.07168). So a metal's formation energy can be about 0.1 eV too high for each Sn atom, as our fit to measured intermetallics also finds, with a wide scatter. That changes its energy above the hull only where elemental Sn is a competing phase."], "values": {"formation_energy_eV_per_atom": -0.082, "energy_above_hull_meV_per_atom": 35, "cohesive_energy_eV_per_atom": 3.35, "band_gap_eV": 0.0, "states_at_fermi_level_per_eV_per_atom": 0.41, "unenhanced_sommerfeld_coefficient_mJ_per_K2_per_mol_of_atoms": 0.97, "density_g_per_cm3": 10.23, "volume_Å3_per_atom": 23.14, "magnetic_order": "none", "formation_energy_with_spin_orbit_eV_per_atom": -0.078, "band_gap_with_spin_orbit_eV": 0.0, "states_at_fermi_level_with_spin_orbit_per_eV_per_atom": 0.42, "dimensions_of_bonding": 3, "is_polar": false, "nearest_neighbours_Å": {"Au–Sn": 2.85, "Sn–As": 2.85}, "neighbours": {"Au1": "6 Sn (4 at 2.85 and 2 at 2.86 Å) [octahedron, angles 87 to 93°]", "Au2": "6 Sn at 2.85 Å [octahedron, angles 87 to 93°]", "Sn1": "2 As at 2.85 Å and 4 Au at 2.85 Å", "Sn2": "5 Au (4 at 2.85 and 1 at 2.86 Å) and 1 As at 2.85 Å", "As": "6 Sn at 2.85 Å [AsSn₆ octahedron, angles 87 to 93°]"}, "shortest_distances_of_other_pairs_Å": {"Au–Au": 3.92, "Sn–Sn": 3.92}, "lowest_mixture_of_other_formulas": [{"formula": "AuSn", "space_group": "P6_3/mmc", "share_of_atoms": 0.75, "formation_energy_eV_per_atom": -0.13, "structure_is_from": "the Materials Project"}, {"formula": "SnAs", "space_group": "C2/m", "share_of_atoms": 0.25, "formation_energy_eV_per_atom": -0.077, "structure_is_by_analogy": true}], "energy_above_that_mixture_meV_per_atom": 35}, "structure": {"cell": {"a": 8.279, "b": 11.415, "c": 3.918}, "sites": [["Au", "2a", 0, 0, 0], ["Au", "4f", 0.25, 0.25, 0.5], ["Sn", "4h", 0.2505, 0, 0.5], ["Sn", "4i", 0, 0.2503, 0], ["As", "2b", 0.5, 0, 0]], "relaxed_in": "r²SCAN", "before_relaxation": {"source": "a calculated one from the Alexandria database", "space_group": "Cmmm", "cell": {"a": 8.21, "b": 11.526, "c": 4.055}, "sites": [["Au", "2a", 0, 0, 0], ["Au", "4f", 0.25, 0.25, 0.5], ["Sn", "4h", 0.2502, 0, 0.5], ["Sn", "4i", 0, 0.2515, 0], ["As", "2b", 0.5, 0, 0]]}}, "notes_on_the_results": {"notes": ["No lower state came from starting with parallel spins."]}, "run_times": {"relaxation_and_ground_state": ["The learned potential PET-MAD, first guess at the structure, which DFT may not use (8 atoms): 14 s on 4 vCPUs (AMD EPYC).", "r²SCAN single point, 5 runs (8 atoms): from 10 s (225 k-points, light settings) to 21 s (528 k-points) on 4 vCPUs (AMD EPYC), summing to 77 s.", "r²SCAN relaxation, 2 runs (8 atoms): 11 s (240 k-points, 7 steps) and 14 s (528 k-points, 5 steps) on 16 vCPUs (AMD EPYC).", "r²SCAN single point with band energies (8 atoms, 240 k-points, bands at 208 k-points): 14 s on 16 vCPUs (AMD EPYC).", "r²SCAN single point with density of states (8 atoms, 96 k-points, 768-point k-mesh for the density of states): 21 s on 4 vCPUs (AMD EPYC).", "r²SCAN+SOC single point with density of states (8 atoms, 96 k-points, 768-point k-mesh for the density of states): 25 s on 16 vCPUs (AMD EPYC).", "Together these used 25 vCPU-minutes."]}}